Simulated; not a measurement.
{"formula": "Sr7Ir4O19", "space_group": "P-1", "property": "shifts of the vibrations at Γ with pressure", "method": {"name": "harmonic modes at Γ, from force constants by displacements in r²SCAN, in cells with 2% less and more volume, with the shape and atoms relaxed, in the same magnetic order", "program": "The DFT code, with our own scripts for the modes and their slopes", "known_error": "We haven't tested a magnet's slopes against measurement, but in 14 insulators without moments, half of 62 measured slopes, all under 10 cm⁻¹ per GPa, were met within 0.4."}, "notes": ["A Grüneisen parameter is −d ln ν/d ln V, and a slope is that times the frequency over the bulk modulus, both at zero pressure and 0 K.", "Under 50 cm⁻¹ neither a Grüneisen parameter nor a slope counts as a value, since a small error in the forces can change them much.", "In our tests, two codes' Grüneisen parameters differed by up to 0.15 for lines above 170 cm⁻¹, and mostly by up to 0.4 for those from 90 to 150, and none under 90 was compared. For a line near 90 cm⁻¹ that pressure softens fast, they were −5.9 and −4.4.", "Polar modes are taken at their transverse frequencies.", "The cell's angles change too, so the axes' changes needn't add up to the volume's.", "Wavevectors q are in the reciprocal axes of the conventional cell.", "The values leave out spin–orbit coupling.", "The remaining notes are on the crystal's structure and ground state.", "With spin–orbit coupling a gap in r²SCAN is usually too narrow, so it needn't be nearer the real one than the gap without.", "The magnetic orders were compared without spin–orbit coupling, which is strong on Ir, and can change which is lowest.", "r²SCAN can choose the wrong magnetic order, or give one to a crystal that really has none."], "caution": "Some of these results are doubtful; see the notes after them.", "values": {"highest_mode_slope_cm-1_per_GPa": 6.5, "highest_mode_gruneisen_parameter": 0.91, "least_gruneisen_parameter_of_modes_from_50_cm-1": 0.37, "modes": [{"frequency_cm-1": 48, "symmetry": "Au", "allowed_in": "infrared", "gruneisen_parameter": null, "slope_cm-1_per_GPa": null, "kinetic_energy_and_motion": "O 70%, Sr 22%"}, {"frequency_cm-1": 64, "symmetry": "Au", "allowed_in": "infrared", "gruneisen_parameter": 6.0, "slope_cm-1_per_GPa": 3.6, "kinetic_energy_and_motion": "Sr 55%, O 42%"}, {"frequency_cm-1": 71, "symmetry": "Ag", "allowed_in": "Raman", "gruneisen_parameter": 1.6, "slope_cm-1_per_GPa": 1.1, "kinetic_energy_and_motion": "Ir 45%, Sr 29%, O 26%"}, {"frequency_cm-1": 75, "symmetry": "Au", "allowed_in": "infrared", "gruneisen_parameter": 5.2, "slope_cm-1_per_GPa": 3.6, "kinetic_energy_and_motion": "Sr 66%, O 31%"}, {"frequency_cm-1": 78, "symmetry": "Ag", "allowed_in": "Raman", "gruneisen_parameter": 1.0, "slope_cm-1_per_GPa": 0.7, "kinetic_energy_and_motion": "Ir 58%, Sr 22%, O 20%"}, {"frequency_cm-1": 87, "symmetry": "Ag", "allowed_in": "Raman", "gruneisen_parameter": 2.0, "slope_cm-1_per_GPa": 1.6, "kinetic_energy_and_motion": "Sr 59%, O 30%"}, {"frequency_cm-1": 91, "symmetry": "Ag", "allowed_in": "Raman", "gruneisen_parameter": 1.3, "slope_cm-1_per_GPa": 1.1, "kinetic_energy_and_motion": "Sr 59%, O 22%, Ir 19%"}, {"frequency_cm-1": 95, "symmetry": "Au", "allowed_in": "infrared", "gruneisen_parameter": 3.5, "slope_cm-1_per_GPa": 3.1, "kinetic_energy_and_motion": "Sr 67%, O 21%"}, {"frequency_cm-1": 97, "symmetry": "Au", "allowed_in": "infrared", "gruneisen_parameter": 3.3, "slope_cm-1_per_GPa": 3.0, "kinetic_energy_and_motion": "Sr 73%"}, {"frequency_cm-1": 100, "symmetry": "Ag", "allowed_in": "Raman", "gruneisen_parameter": 2.6, "slope_cm-1_per_GPa": 2.4, "kinetic_energy_and_motion": "Sr 60%, Ir 21%, O 19%"}, {"frequency_cm-1": 103, "symmetry": "Au", "allowed_in": "infrared", "gruneisen_parameter": 3.0, "slope_cm-1_per_GPa": 2.9, "kinetic_energy_and_motion": "Sr 68%, O 27%"}, {"frequency_cm-1": 104, "symmetry": "Au", "allowed_in": "infrared", "gruneisen_parameter": 2.4, "slope_cm-1_per_GPa": 2.3, "kinetic_energy_and_motion": "Sr 86%"}, {"frequency_cm-1": 105, "symmetry": "Ag", "allowed_in": "Raman", "gruneisen_parameter": 1.4, "slope_cm-1_per_GPa": 1.4, "kinetic_energy_and_motion": "Sr 67%, Ir 21%"}, {"frequency_cm-1": 110, "symmetry": "Ag", "allowed_in": "Raman", "gruneisen_parameter": 2.2, "slope_cm-1_per_GPa": 2.2, "kinetic_energy_and_motion": "Sr 62%, O 31%"}, {"frequency_cm-1": 110, "symmetry": "Au", "allowed_in": "infrared", "gruneisen_parameter": 1.8, "slope_cm-1_per_GPa": 1.8, "kinetic_energy_and_motion": "Sr 78%"}, {"frequency_cm-1": 116, "symmetry": "Au", "allowed_in": "infrared", "gruneisen_parameter": 1.8, "slope_cm-1_per_GPa": 1.9, "kinetic_energy_and_motion": "Sr 60%, Ir 24%, O 16%"}, {"frequency_cm-1": 123, "symmetry": "Ag", "allowed_in": "Raman", "gruneisen_parameter": 2.0, "slope_cm-1_per_GPa": 2.3, "kinetic_energy_and_motion": "Sr 79%"}, {"frequency_cm-1": 125, "symmetry": "Ag", "allowed_in": "Raman", "gruneisen_parameter": 1.6, "slope_cm-1_per_GPa": 1.9, "kinetic_energy_and_motion": "Sr 51%, Ir 26%, O 23%"}, {"frequency_cm-1": 130, "symmetry": "Ag", "allowed_in": "Raman", "gruneisen_parameter": 2.0, "slope_cm-1_per_GPa": 2.4, "kinetic_energy_and_motion": "Sr 70%, Ir 16%"}, {"frequency_cm-1": 131, "symmetry": "Au", "allowed_in": "infrared", "gruneisen_parameter": 2.3, "slope_cm-1_per_GPa": 2.8, "kinetic_energy_and_motion": "Sr 52%, Ir 28%, O 20%"}, {"frequency_cm-1": 136, "symmetry": "Ag", "allowed_in": "Raman", "gruneisen_parameter": 1.5, "slope_cm-1_per_GPa": 1.9, "kinetic_energy_and_motion": "Sr 40%, O 31%, Ir 29%"}, {"frequency_cm-1": 140, "symmetry": "Ag", "allowed_in": "Raman", "gruneisen_parameter": 2.4, "slope_cm-1_per_GPa": 3.1, "kinetic_energy_and_motion": "Sr 65%, Ir 20%"}, {"frequency_cm-1": 142, "symmetry": "Au", "allowed_in": "infrared", "gruneisen_parameter": 2.2, "slope_cm-1_per_GPa": 2.9, "kinetic_energy_and_motion": "Sr 46%, Ir 34%, O 20%"}, {"frequency_cm-1": 143, "symmetry": "Au", "allowed_in": "infrared", "gruneisen_parameter": 2.2, "slope_cm-1_per_GPa": 2.9, "kinetic_energy_and_motion": "Sr 65%, O 27%"}, {"frequency_cm-1": 150, "symmetry": "Au", "allowed_in": "infrared", "gruneisen_parameter": 1.5, "slope_cm-1_per_GPa": 2.1, "kinetic_energy_and_motion": "Sr 77%, O 16%"}, {"frequency_cm-1": 153, "symmetry": "Au", "allowed_in": "infrared", "gruneisen_parameter": 0.8, "slope_cm-1_per_GPa": 1.1, "kinetic_energy_and_motion": "Sr 63%, O 20%, Ir 17%"}, {"frequency_cm-1": 154, "symmetry": "Ag", "allowed_in": "Raman", "gruneisen_parameter": 1.3, "slope_cm-1_per_GPa": 1.9, "kinetic_energy_and_motion": "Sr 51%, Ir 28%, O 21%"}, {"frequency_cm-1": 157, "symmetry": "Ag", "allowed_in": "Raman", "gruneisen_parameter": 2.2, "slope_cm-1_per_GPa": 3.2, "kinetic_energy_and_motion": "Sr 72%, O 15%"}, {"frequency_cm-1": 163, "symmetry": "Au", "allowed_in": "infrared", "gruneisen_parameter": 1.6, "slope_cm-1_per_GPa": 2.4, "kinetic_energy_and_motion": "Sr 54%, Ir 25%, O 21%"}, {"frequency_cm-1": 165, "symmetry": "Au", "allowed_in": "infrared", "gruneisen_parameter": 1.8, "slope_cm-1_per_GPa": 2.7, "kinetic_energy_and_motion": "Sr 52%, Ir 25%, O 23%"}, {"frequency_cm-1": 179, "symmetry": "Ag", "allowed_in": "Raman", "gruneisen_parameter": 1.61, "slope_cm-1_per_GPa": 2.7, "kinetic_energy_and_motion": "O 39%, Sr 31%, Ir 29%"}, {"frequency_cm-1": 180, "symmetry": "Au", "allowed_in": "infrared", "gruneisen_parameter": 1.15, "slope_cm-1_per_GPa": 1.9, "kinetic_energy_and_motion": "Ir 49%, O 36%"}, {"frequency_cm-1": 182, "symmetry": "Ag", "allowed_in": "Raman", "gruneisen_parameter": 1.1, "slope_cm-1_per_GPa": 1.9, "kinetic_energy_and_motion": "O 48%, Ir 31%, Sr 21%"}, {"frequency_cm-1": 189, "symmetry": "Au", "allowed_in": "infrared", "gruneisen_parameter": 1.37, "slope_cm-1_per_GPa": 2.4, "kinetic_energy_and_motion": "Sr 60%, O 26%"}, {"frequency_cm-1": 190, "symmetry": "Ag", "allowed_in": "Raman", "gruneisen_parameter": 1.45, "slope_cm-1_per_GPa": 2.6, "kinetic_energy_and_motion": "Ir 44%, Sr 36%, O 19%"}, {"frequency_cm-1": 211, "symmetry": "Au", "allowed_in": "infrared", "gruneisen_parameter": 1.25, "slope_cm-1_per_GPa": 2.5, "kinetic_energy_and_motion": "O 85%"}, {"frequency_cm-1": 226, "symmetry": "Ag", "allowed_in": "Raman", "gruneisen_parameter": 0.81, "slope_cm-1_per_GPa": 1.7, "kinetic_energy_and_motion": "O 66%, Ir 25%"}, {"frequency_cm-1": 230, "symmetry": "Ag", "allowed_in": "Raman", "gruneisen_parameter": 0.68, "slope_cm-1_per_GPa": 1.5, "kinetic_energy_and_motion": "O 86%"}, {"frequency_cm-1": 251, "symmetry": "Au", "allowed_in": "infrared", "gruneisen_parameter": 0.66, "slope_cm-1_per_GPa": 1.6, "kinetic_energy_and_motion": "O 90%"}, {"frequency_cm-1": 260, "symmetry": "Au", "allowed_in": "infrared", "gruneisen_parameter": 1.24, "slope_cm-1_per_GPa": 3.0, "kinetic_energy_and_motion": "O 83%"}, {"frequency_cm-1": 267, "symmetry": "Ag", "allowed_in": "Raman", "gruneisen_parameter": 0.87, "slope_cm-1_per_GPa": 2.2, "kinetic_energy_and_motion": "O 90%"}, {"frequency_cm-1": 277, "symmetry": "Au", "allowed_in": "infrared", "gruneisen_parameter": 0.55, "slope_cm-1_per_GPa": 1.4, "kinetic_energy_and_motion": "O 94%"}, {"frequency_cm-1": 278, "symmetry": "Ag", "allowed_in": "Raman", "gruneisen_parameter": 1.11, "slope_cm-1_per_GPa": 2.9, "kinetic_energy_and_motion": "O 88%"}, {"frequency_cm-1": 290, "symmetry": "Au", "allowed_in": "infrared", "gruneisen_parameter": 0.86, "slope_cm-1_per_GPa": 2.3, "kinetic_energy_and_motion": "O 95%"}, {"frequency_cm-1": 300, "symmetry": "Ag", "allowed_in": "Raman", "gruneisen_parameter": 0.73, "slope_cm-1_per_GPa": 2.0, "kinetic_energy_and_motion": "O 90%"}, {"frequency_cm-1": 303, "symmetry": "Ag", "allowed_in": "Raman", "gruneisen_parameter": 0.52, "slope_cm-1_per_GPa": 1.5, "kinetic_energy_and_motion": "O 96%"}, {"frequency_cm-1": 305, "symmetry": "Au", "allowed_in": "infrared", "gruneisen_parameter": 0.92, "slope_cm-1_per_GPa": 2.6, "kinetic_energy_and_motion": "O 88%"}, {"frequency_cm-1": 313, "symmetry": "Au", "allowed_in": "infrared", "gruneisen_parameter": 0.79, "slope_cm-1_per_GPa": 2.3, "kinetic_energy_and_motion": "O 93%"}, {"frequency_cm-1": 314, "symmetry": "Ag", "allowed_in": "Raman", "gruneisen_parameter": 0.82, "slope_cm-1_per_GPa": 2.4, "kinetic_energy_and_motion": "O 90%"}, {"frequency_cm-1": 324, "symmetry": "Au", "allowed_in": "infrared", "gruneisen_parameter": 0.88, "slope_cm-1_per_GPa": 2.7, "kinetic_energy_and_motion": "O 93%"}, {"frequency_cm-1": 326, "symmetry": "Au", "allowed_in": "infrared", "gruneisen_parameter": 0.64, "slope_cm-1_per_GPa": 2.0, "kinetic_energy_and_motion": "O 84%, Ir 15%"}, {"frequency_cm-1": 329, "symmetry": "Ag", "allowed_in": "Raman", "gruneisen_parameter": 0.86, "slope_cm-1_per_GPa": 2.6, "kinetic_energy_and_motion": "O 93%"}, {"frequency_cm-1": 333, "symmetry": "Au", "allowed_in": "infrared", "gruneisen_parameter": 0.67, "slope_cm-1_per_GPa": 2.1, "kinetic_energy_and_motion": "O 91%"}, {"frequency_cm-1": 337, "symmetry": "Ag", "allowed_in": "Raman", "gruneisen_parameter": 0.7, "slope_cm-1_per_GPa": 2.2, "kinetic_energy_and_motion": "O 88%"}, {"frequency_cm-1": 353, "symmetry": "Ag", "allowed_in": "Raman", "gruneisen_parameter": 0.5, "slope_cm-1_per_GPa": 1.6, "kinetic_energy_and_motion": "O 88%"}, {"frequency_cm-1": 356, "symmetry": "Au", "allowed_in": "infrared", "gruneisen_parameter": 0.44, "slope_cm-1_per_GPa": 1.5, "kinetic_energy_and_motion": "O 87%"}, {"frequency_cm-1": 358, "symmetry": "Ag", "allowed_in": "Raman", "gruneisen_parameter": 0.46, "slope_cm-1_per_GPa": 1.6, "kinetic_energy_and_motion": "O 97%"}, {"frequency_cm-1": 360, "symmetry": "Au", "allowed_in": "infrared", "gruneisen_parameter": 0.37, "slope_cm-1_per_GPa": 1.2, "kinetic_energy_and_motion": "O 86%"}, {"frequency_cm-1": 374, "symmetry": "Ag", "allowed_in": "Raman", "gruneisen_parameter": 0.43, "slope_cm-1_per_GPa": 1.5, "kinetic_energy_and_motion": "O 95%"}, {"frequency_cm-1": 380, "symmetry": "Au", "allowed_in": "infrared", "gruneisen_parameter": 0.41, "slope_cm-1_per_GPa": 1.5, "kinetic_energy_and_motion": "O 96%"}, {"frequency_cm-1": 384, "symmetry": "Ag", "allowed_in": "Raman", "gruneisen_parameter": 0.47, "slope_cm-1_per_GPa": 1.7, "kinetic_energy_and_motion": "O 94%"}, {"frequency_cm-1": 387, "symmetry": "Au", "allowed_in": "infrared", "gruneisen_parameter": 0.41, "slope_cm-1_per_GPa": 1.5, "kinetic_energy_and_motion": "O 97%"}, {"frequency_cm-1": 394, "symmetry": "Au", "allowed_in": "infrared", "gruneisen_parameter": 0.39, "slope_cm-1_per_GPa": 1.4, "kinetic_energy_and_motion": "O 96%"}, {"frequency_cm-1": 402, "symmetry": "Ag", "allowed_in": "Raman", "gruneisen_parameter": 0.47, "slope_cm-1_per_GPa": 1.8, "kinetic_energy_and_motion": "O 98%"}, {"frequency_cm-1": 404, "symmetry": "Au", "allowed_in": "infrared", "gruneisen_parameter": 0.57, "slope_cm-1_per_GPa": 2.1, "kinetic_energy_and_motion": "O 93%"}, {"frequency_cm-1": 408, "symmetry": "Ag", "allowed_in": "Raman", "gruneisen_parameter": 0.52, "slope_cm-1_per_GPa": 2.0, "kinetic_energy_and_motion": "O 95%"}, {"frequency_cm-1": 418, "symmetry": "Ag", "allowed_in": "Raman", "gruneisen_parameter": 0.45, "slope_cm-1_per_GPa": 1.8, "kinetic_energy_and_motion": "O 95%"}, {"frequency_cm-1": 421, "symmetry": "Au", "allowed_in": "infrared", "gruneisen_parameter": 0.54, "slope_cm-1_per_GPa": 2.1, "kinetic_energy_and_motion": "O 95%"}, {"frequency_cm-1": 569, "symmetry": "Au", "allowed_in": "infrared", "gruneisen_parameter": 1.19, "slope_cm-1_per_GPa": 6.3, "kinetic_energy_and_motion": "O 96%; stretches Ir–O"}, {"frequency_cm-1": 579, "symmetry": "Ag", "allowed_in": "Raman", "gruneisen_parameter": 0.97, "slope_cm-1_per_GPa": 5.2, "kinetic_energy_and_motion": "O 96%; stretches Ir–O"}, {"frequency_cm-1": 608, "symmetry": "Au", "allowed_in": "infrared", "gruneisen_parameter": 1.41, "slope_cm-1_per_GPa": 8.0, "kinetic_energy_and_motion": "O 95%; stretches Ir–O"}, {"frequency_cm-1": 608, "symmetry": "Ag", "allowed_in": "Raman", "gruneisen_parameter": 1.41, "slope_cm-1_per_GPa": 8.0, "kinetic_energy_and_motion": "O 96%; stretches Ir–O"}, {"frequency_cm-1": 619, "symmetry": "Au", "allowed_in": "infrared", "gruneisen_parameter": 1.17, "slope_cm-1_per_GPa": 6.8, "kinetic_energy_and_motion": "O 95%; stretches Ir–O"}, {"frequency_cm-1": 626, "symmetry": "Ag", "allowed_in": "Raman", "gruneisen_parameter": 1.21, "slope_cm-1_per_GPa": 7.0, "kinetic_energy_and_motion": "O 95%; stretches Ir–O"}, {"frequency_cm-1": 631, "symmetry": "Au", "allowed_in": "infrared", "gruneisen_parameter": 1.13, "slope_cm-1_per_GPa": 6.7, "kinetic_energy_and_motion": "O 95%; stretches Ir–O"}, {"frequency_cm-1": 650, "symmetry": "Ag", "allowed_in": "Raman", "gruneisen_parameter": 0.95, "slope_cm-1_per_GPa": 5.7, "kinetic_energy_and_motion": "O 93%; stretches Ir–O"}, {"frequency_cm-1": 650, "symmetry": "Au", "allowed_in": "infrared", "gruneisen_parameter": 1.12, "slope_cm-1_per_GPa": 6.8, "kinetic_energy_and_motion": "O 95%; stretches Ir–O"}, {"frequency_cm-1": 662, "symmetry": "Ag", "allowed_in": "Raman", "gruneisen_parameter": 0.9, "slope_cm-1_per_GPa": 5.5, "kinetic_energy_and_motion": "O 93%; stretches Ir–O"}, {"frequency_cm-1": 664, "symmetry": "Au", "allowed_in": "infrared", "gruneisen_parameter": 0.96, "slope_cm-1_per_GPa": 5.9, "kinetic_energy_and_motion": "O 94%; stretches Ir–O"}, {"frequency_cm-1": 670, "symmetry": "Au", "allowed_in": "infrared", "gruneisen_parameter": 0.94, "slope_cm-1_per_GPa": 5.8, "kinetic_energy_and_motion": "O 93%; stretches Ir–O"}, {"frequency_cm-1": 671, "symmetry": "Ag", "allowed_in": "Raman", "gruneisen_parameter": 0.92, "slope_cm-1_per_GPa": 5.8, "kinetic_energy_and_motion": "O 94%; stretches Ir–O"}, {"frequency_cm-1": 684, "symmetry": "Au", "allowed_in": "infrared", "gruneisen_parameter": 0.96, "slope_cm-1_per_GPa": 6.1, "kinetic_energy_and_motion": "O 95%; stretches Ir–O"}, {"frequency_cm-1": 730, "symmetry": "Ag", "allowed_in": "Raman", "gruneisen_parameter": 0.78, "slope_cm-1_per_GPa": 5.3, "kinetic_energy_and_motion": "O 91%; stretches Ir–O"}, {"frequency_cm-1": 746, "symmetry": "Au", "allowed_in": "infrared", "gruneisen_parameter": 0.73, "slope_cm-1_per_GPa": 5.1, "kinetic_energy_and_motion": "O 97%; stretches Ir–O"}, {"frequency_cm-1": 747, "symmetry": "Ag", "allowed_in": "Raman", "gruneisen_parameter": 0.89, "slope_cm-1_per_GPa": 6.2, "kinetic_energy_and_motion": "O 100%; stretches Ir–O"}, {"frequency_cm-1": 755, "symmetry": "Ag", "allowed_in": "Raman", "gruneisen_parameter": 0.69, "slope_cm-1_per_GPa": 4.8, "kinetic_energy_and_motion": "O 96%; stretches Ir–O"}, {"frequency_cm-1": 761, "symmetry": "Au", "allowed_in": "infrared", "gruneisen_parameter": 0.91, "slope_cm-1_per_GPa": 6.5, "kinetic_energy_and_motion": "O 100%; stretches Ir–O"}], "bulk_modulus_GPa": 107, "percent_change_of_axes_for_1_percent_of_volume": {"a": 0.27, "b": 0.37, "c": 0.31}}, "structure": {"cell": {"a": 5.528, "b": 7.363, "c": 10.489, "alpha": 97.71, "beta": 90.8, "gamma": 111.53}, "sites": [["Sr", "1a", 0, 0, 0], ["Sr", "2i", 0.087, 0.1628, 0.6634], ["Sr", "2i", 0.2887, 0.5845, 0.9095], ["Sr", "2i", 0.3593, 0.7116, 0.5433], ["Ir", "2i", 0.1695, 0.3376, 0.2801], ["Ir", "2i", 0.4698, 0.9328, 0.179], ["O", "1d", 0.5, 0, 0], ["O", "2i", 0.0072, 0.4964, 0.663], ["O", "2i", 0.1179, 0.2138, 0.4369], ["O", "2i", 0.1248, 0.7696, 0.1323], ["O", "2i", 0.1607, 0.8851, 0.7872], ["O", "2i", 0.1849, 0.397, 0.1108], ["O", "2i", 0.3755, 0.1695, 0.2162], ["O", "2i", 0.3975, 0.2619, 0.8739], ["O", "2i", 0.4524, 0.9084, 0.3546], ["O", "2i", 0.4909, 0.5245, 0.3465]], "relaxed_in": "r²SCAN", "starting_structure": "a guess, made by putting other elements into another crystal's structure, and relaxing or resizing it with learned potentials"}, "ground_state": {"method": "r²SCAN", "program": "dft", "energy_above_hull_meV_per_atom": 0, "magnetic_order": "antiferromagnetic"}, "notes_on_the_results": {"notes": ["Its harmonic spectrum, by frozen waves, has a mode of 27i cm⁻¹ at q = (0, 1/2, 0), so the crystal may distort at 0 K, and all of this is for the undistorted structure.", "The remaining notes are on the crystal's structure and ground state.", "The crystal's relaxation began in space group C2/m with 30 atoms in the primitive cell, and didn't keep that symmetry.", "The ground state's band edges weren't searched for again with spin–orbit coupling, so its gap with that may be too wide.", "Without a U, the gap in r²SCAN of a compound with moments on an open d shell can be several times too narrow."]}, "run_times": {"this_property": ["r²SCAN relaxation in a fixed cell, 9 runs (60 atoms, 60 k-points, spin-polarised): from 95 s (3 steps) to 3.3 min (5 steps) on 16 vCPUs (AMD EPYC), summing to 23 min.", "r²SCAN finite-difference Γ-point phonons with their ground state, 3 runs (60 atoms, 60 k-points, spin-polarised): 3.4 to 6.7 h each on 16 vCPUs (Intel Xeon), summing to 15 h.", "Together these used 239 vCPU-hours."]}}